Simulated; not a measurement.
{"formula": "Sc2Mg3Al3", "space_group": "Pm", "property": "Bader charges", "method": {"name": "r²SCAN, with Bader's analysis of the density", "program": "our DFT code", "known_error": "In our tests on over 100 crystals, our DFT code's and VASP's mean charges of an element differed by 0.01 e in the median, and by about 0.3 e at most, in perchlorates, where our DFT code's match a calculation with all the electrons."}, "notes": ["Sites are numbered by element in the order of the structure's list, and are given only where an element's atoms differ by 0.05 e or more.", "A Bader charge is not an oxidation state: in a salt it's usually smaller, and in an alloy it also counts how the atoms share the space.", "Our own script averages the atoms' charges, and gives any maximum of the density on a bond between two like atoms of a non-metal or metalloid to those atoms.", "Electrons between the atoms, as in an electride, count as an atom's unless the density has a maximum there."], "structure": {"cell": {"a": 5.978, "b": 4.84, "c": 6.096, "beta": 117.8}, "sites": [["Sc", "1a", 0, 0, 0], ["Sc", "1b", 0.3314, 0.5, 0.7031], ["Mg", "1a", 0.4964, 0, 0.5067], ["Mg", "1a", 0.9884, 0, 0.5032], ["Mg", "1b", 0.8267, 0.5, 0.1885], ["Al", "1a", 0.5028, 0, 0.0188], ["Al", "1b", 0.3341, 0.5, 0.2005], ["Al", "1b", 0.8199, 0.5, 0.6767]], "relaxed_in": "r²SCAN", "starting_structure": "a calculated one from the Open Quantum Materials Database"}, "values": {"mean_charges_e": {"Sc": 1.22, "Mg": 1.33, "Al": -2.14}, "charges_of_unlike_sites_e": {"Mg1": 1.39, "Mg2": 1.18, "Mg3": 1.41, "Al1": -2.5, "Al2": -1.47, "Al3": -2.44}, "mean_basin_volumes_Å3": {"Sc": 13.8, "Mg": 7.9, "Al": 34.9}}, "ground_state": {"method": "r²SCAN", "program": "our DFT code", "energy_above_hull_meV_per_atom": 77, "magnetic_order": "none"}, "run_times": {"this_property": ["Our DFT code, r²SCAN single point with Bader charges (8 atoms, 576 k-points): 13 s on 16 vCPUs (AMD EPYC)."]}}